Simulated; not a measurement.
{"formula": "NaZr2TiF11", "space_group": "C2/m", "property": "magnetic ordering temperature, exchange couplings and magnons", "method": {"name": "r²SCAN+U (U = 1.4 eV on Ti) fit to collinear orders' energies, with a classical Monte Carlo", "program": "The DFT code and UppASD 6.0.2", "known_error": "On oxides and fluorides with a U it was mostly too low, and came within a quarter of the measured ordering temperature for 7 of 9 in our first test but only 1 of 11 in a second, where it gave 0.1 to 2 times the measured one, and it was far too high for a ferromagnetic iodide."}, "notes": ["These values belong to the calculated collinear order, which may well not be the real one, and another order would have others.", "The couplings are from the energies of collinear orders, with the relaxed crystal held. 10 runs were made, in cells of up to 30 atoms. The k-meshes have 24 to 30 points.", "The model leaves out anisotropy, which can hold a collinear order against a small gain.", "The Curie–Weiss temperature is much rougher than an ordering temperature, and can have the wrong sign where couplings compete.", "A coupling's neighbours are the number of such pairs that an atom of its first site has, on average.", "With the same couplings, quantum spins S would have mean-field and Curie–Weiss temperatures (S + 1)/S times as large as these classical ones.", "With a U the couplings and magnons may still be too strong. Classical spins order too low, which can hide that in the temperature.", "The remaining notes are on the crystal's structure and ground state.", "In our tests on five chlorides and bromides, the gap in r²SCAN with a U was up to 1.5 eV too narrow. We have tested no fluoride, whose gap may be several eV too narrow.", "r²SCAN+U can choose the wrong magnetic order, or give one to a crystal that really has none."], "caution": "Some of these results are doubtful; see the notes after them.", "values": {"curie_temperature_K": null, "mean_field_temperature_K": null, "curie_weiss_temperature_K": -0.046, "model_keeps_the_order": false, "magnon_bandwidth_meV": null, "mean_spins_with_what_they_induce_μB": {"Ti": 2.0}, "chief_couplings": [{"pair": "Ti–Ti", "distance_Å": 5.74, "neighbours": 4, "J_meV": 0.07}, {"pair": "Ti–Ti", "distance_Å": 6.81, "neighbours": 2, "J_meV": -0.11}, {"pair": "Ti–Ti", "distance_Å": 7.86, "neighbours": 2, "J_meV": -0.03}, {"pair": "Ti–Ti", "distance_Å": 7.9, "neighbours": 4, "J_meV": 0.0}, {"pair": "Ti–Ti", "distance_Å": 9.1, "neighbours": 2, "J_meV": 0.0}]}, "structure": {"cell": {"a": 9.239, "b": 6.81, "c": 7.855, "beta": 116.3}, "sites": [["Na", "2a", 0, 0, 0], ["Zr", "4i", 0.4984, 0, 0.7679], ["Ti", "2c", 0, 0, 0.5], ["F", "2d", 0, 0.5, 0.5], ["F", "4g", 0, 0.3304, 0], ["F", "4i", 0.2531, 0, 0.6478], ["F", "4i", 0.2652, 0, 0.1075], ["F", "8j", 0.0122, 0.2087, 0.3037]], "relaxed_in": "r²SCAN+U (U = 1.4 eV on Ti)", "starting_structure": "a calculated one from the Materials Project"}, "ground_state": {"method": "r²SCAN+U", "program": "dft", "energy_above_hull_meV_per_atom": 12, "magnetic_order": "ferromagnetic", "kind_of_order_is_decided_in_this_method": false}, "notes_on_the_results": {"notes": ["They are fitted to E = −Σ J e·e over pairs of unit vectors, so a positive J favours parallel spins. There are 5 couplings, out to 9.1 Å, which take in those of longer bonds. They have as many terms as there are energies, so nothing tests the fit. One of the orders lies 0.15 meV per spin below the calculated order.", "All of one atom's couplings add up to: Ti −0.01 meV.", "Cooled in UppASD, the model ends in a spiral with a period of about 11 Å, 0.17 meV per spin below this order. In that state the Ti–Ti pairs at 5.74 Å that are parallel in this order have a mean cosine of +0.26, and the Ti–Ti pairs at 6.81 Å that are parallel in this order have a mean cosine of −0.86.", "In a classical Monte Carlo (UppASD) the cooled state orders at 0.64 K, against 1.2 K in mean field. Since that state isn't the collinear order that was calculated, neither of its temperatures is given as a value.", "The remaining notes are on the crystal's structure and ground state.", "The magnetic order is undecided, since the lowest states are too close to rank with confidence.", "The gap depends on the order: in r²SCAN+U and on the same k-points, another state, with opposed spins and no net moment, has a gap that is 0.08 eV wider."]}, "run_times": {"this_property": ["r²SCAN+U single point, 10 runs (30 atoms, spin-polarised): from 10 s (30 k-points) to 24 s (24 k-points) on 16 vCPUs (AMD EPYC), summing to 2.5 min.", "UppASD, classical Heisenberg Monte Carlo temperature scan with the model's ground state (1 spin and 7 couplings per cell, supercells of some thousands of spins): 37 s on 16 vCPUs (AMD EPYC).", "Together these used 49 vCPU-minutes."]}}